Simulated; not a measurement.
{"formula": "CdBeTe2", "space_group": "P-4m2", "property": "electronic permittivity and Born charges", "method": {"name": "HSE06 perturbation theory, with the ions held, on the structure from r²SCAN+rVV10", "program": "dft", "known_error": "In our tests of HSE06 on 19 crystals without moments, the electronic permittivity was typically 2% from the measured one, and at worst 35% too low."}, "notes": ["The indices and the reflectance, at normal incidence, hold well below the gap and above the vibrations, and the polarisability is by Clausius and Mossotti's relation. A single permittivity is a mean over directions, and the single index and the reflectance follow from the mean electronic permittivity. The principal indices are listed lowest first, and the birefringence is their spread.", "Tensors have x along a and y in the plane of a and b, and a Born tensor is that of the atom at its site's listed position, with a row for each direction of the field.", "The structure's stability wasn't tested in HSE06.", "The values leave out spin–orbit coupling.", "The remaining notes are on the crystal's structure and ground state.", "The gap in r²SCAN+rVV10 is typically 20 to 30% too narrow, by our tests.", "With spin–orbit coupling a gap in r²SCAN+rVV10 is usually too narrow, so it needn't be nearer the real one than the gap without."], "values": {"electronic_permittivity": 7.06, "refractive_index": 2.66, "principal_refractive_indices": [2.637, 2.637, 2.697], "birefringence": 0.06, "reflectance_below_the_gap": 0.205, "electronic_polarisability_Å3_per_formula_unit": 17.9, "electronic_permittivity_tensor": [[6.95, 0, 0], [0, 6.95, 0], [0, 0, 7.27]], "born_charges_e": [{"site": "Cd", "mean": 2.12, "tensor": [[1.95, 0, 0], [0, 1.95, 0], [0, 0, 2.46]]}, {"site": "Be", "mean": 1.67, "tensor": [[1.85, 0, 0], [0, 1.85, 0], [0, 0, 1.31]]}, {"site": "Te", "mean": -1.9, "tensor": [[-2.09, 0, 0], [0, -1.71, 0], [0, 0, -1.89]]}]}, "structure": {"cell": {"a": 4.233, "c": 6.265}, "sites": [["Cd", "1a", 0, 0, 0], ["Be", "1c", 0.5, 0.5, 0.5], ["Te", "2g", 0, 0.5, 0.2901]], "relaxed_in": "r²SCAN+rVV10", "starting_structure": "a calculated one from the Open Quantum Materials Database"}, "ground_state": {"method": "r²SCAN+rVV10", "program": "dft", "energy_above_hull_meV_per_atom": 57, "magnetic_order": "none"}, "notes_on_the_results": {"notes": ["The remaining notes are on the crystal's structure and ground state.", "Another structure of this formula, one built by analogy in space group I-42d, lies 39 meV per atom below the crystal."]}, "run_times": {"this_property": ["HSE06 single point (4 atoms, 36 k-points): 4 s on 16 vCPUs (AMD EPYC).", "HSE06 DFPT permittivity and Born charges with their ground state (4 atoms, 36 k-points, further k-points of its own for the field's response): 2.0 min on 16 vCPUs (Intel Xeon).", "Together these used 33 vCPU-minutes."]}}